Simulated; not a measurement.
{"formula": "Sr3Al2HfO8", "space_group": "P-3m1", "property": "electronic permittivity and Born charges", "method": {"name": "HSE06 perturbation theory, with the ions held, on the structure from r²SCAN", "program": "dft", "known_error": "In our tests of HSE06 on 19 crystals without moments, the electronic permittivity was typically 2% from the measured one, and at worst 35% too low."}, "notes": ["The indices and the reflectance, at normal incidence, hold well below the gap and above the vibrations, and the polarisability is by Clausius and Mossotti's relation. A single permittivity is a mean over directions, and the single index and the reflectance follow from the mean electronic permittivity. The principal indices are listed lowest first, and the birefringence is their spread.", "Tensors have x along a and y in the plane of a and b, and a Born tensor is that of the atom at its site's listed position, with a row for each direction of the field. An element's sites are numbered in the structure's order.", "The values leave out spin–orbit coupling.", "The remaining notes are on the crystal's structure and ground state.", "The gap in r²SCAN is typically 20 to 30% too narrow, by our tests."], "caution": "Some of these results are doubtful; see the notes after them.", "values": {"electronic_permittivity": 3.3, "refractive_index": 1.82, "principal_refractive_indices": [1.807, 1.807, 1.838], "birefringence": 0.031, "reflectance_below_the_gap": 0.084, "electronic_polarisability_Å3_per_formula_unit": 20.1, "electronic_permittivity_tensor": [[3.27, 0, 0], [0, 3.27, 0], [0, 0, 3.38]], "born_charges_e": [{"site": "Sr1", "mean": 2.61, "tensor": [[2.43, 0, 0], [0, 2.43, 0], [0, 0, 2.99]]}, {"site": "Sr2", "mean": 2.46, "tensor": [[2.36, 0, 0], [0, 2.36, 0], [0, 0, 2.66]]}, {"site": "Al", "mean": 2.84, "tensor": [[2.76, 0, 0], [0, 2.76, 0], [0, 0, 3.01]]}, {"site": "Hf", "mean": 4.86, "tensor": [[4.94, 0, 0], [0, 4.94, 0], [0, 0, 4.72]]}, {"site": "O1", "mean": -2.16, "tensor": [[-1.75, 0, 0], [0, -1.75, 0], [0, 0, -2.97]]}, {"site": "O2", "mean": -2.3, "tensor": [[-2.63, 0.48, -0.7], [0.48, -2.07, 0.4], [-0.51, 0.3, -2.19]]}]}, "structure": {"cell": {"a": 5.619, "c": 7.082}, "sites": [["Sr", "1a", 0, 0, 0], ["Sr", "2d", "1/3", "2/3", 0.3427], ["Al", "2d", "1/3", "2/3", 0.7868], ["Hf", "1b", 0, 0, 0.5], ["O", "2d", "1/3", "2/3", 0.0256], ["O", "6i", 0.1695, 0.8305, 0.6754]], "relaxed_in": "r²SCAN", "starting_structure": "a calculated one from the Alexandria database"}, "ground_state": {"method": "r²SCAN", "program": "dft", "energy_above_hull_meV_per_atom": 68, "magnetic_order": "none"}, "notes_on_the_results": {"notes": ["The structure's stability wasn't tested in HSE06. In r²SCAN a vibration at Γ is imaginary, at 115i cm⁻¹."]}, "run_times": {"this_property": ["HSE06 single point (14 atoms, 18 k-points): 10 s on 16 vCPUs (Intel Xeon).", "HSE06 DFPT permittivity and Born charges with their ground state (14 atoms, 18 k-points, further k-points of its own for the field's response): 48 s on 16 vCPUs (Intel Xeon).", "Together these used 15 vCPU-minutes."]}}